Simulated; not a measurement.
{"material": "amorphous Ga₀.₉B₀.₁O₁.₅ on 4H-SiC", "family": "amorphous insulators on GaN and silicon carbide", "design": {"channel": "4H-SiC", "host": "Ga", "guest": "B", "share": 0.1, "nitrogen": 0}, "what": "band alignment of amorphous Ga₀.₉B₀.₁O₁.₅ on 4H-SiC(0001)", "method": "The line-up is the mean of 10 stacks in r²SCAN, and the insulator's edges are the median of 6 vibrating cells in dielectric-dependent PBE0. All were quenched with the learned potential PET-MAD. The channel's edges are HSE06's, with spin–orbit coupling. The code is our DFT code, but for the channel's lattice and spin–orbit shift and the permittivity, which are VASP's. The interfaces are abrupt, with no interlayer. A stack has a gap if r²SCAN gives it over 0.3 eV at its one k-point. The others are averaged in, and the barriers are unsound if they are the majority. The optical permittivity is from r²SCAN in VASP.", "check_against_measurements": {"summary": "Barriers for holes were compared with 18 photoemission values from three groups, mostly of simple oxides on GaN. A change of insulator within one group's values was 0.63 eV off, against 1.03 eV for predicting no change, but among the metal oxides alone it was hardly better than predicting no change. Barriers for electrons failed the same check (1.6 eV off, no better than no change), and oxynitrides, the interface's own dipole and the other properties are unchecked.", "properties": {"barrier for holes": {"bar": "missed, with an error in a change of 0.63 eV, where 0.5 was allowed and predicting no change gives 1.03", "least_change_taken_as_resolved": "0.65 eV"}}, "failed": {"barrier for electrons": "an error in a change of 1.63 eV, against a bar of 0.50 and 1.60 for predicting no change"}}, "known_limit": "Against 12 measured cases on GaN and SiC, ten of this method's conduction edges were within about 0.8 eV, as often high as low. MgO's was about 3 eV too low, and that of an oxide of Al and Ti 1.5 eV too high. So a change in the barrier for electrons between insulators was no better than predicting none.", "caveats": ["By our own rule, a cell is partly crystallised if its cations' strongest Bragg peak is over half a perfect crystal's. Glassy ones have 0.15 to 0.4 of it, and some lie between.", "The hybrid's gaps of these glasses can miss those of real films by about 2 eV either way. Silica's is 9.9 eV against a measured 8.9 (Afanas'ev and Stesmans, 2000), and MgO's barriers on GaN are 2.3 eV for holes and 0.1 for electrons, against a measured 1.2 and 2.8 (Supardan and colleagues, 2019)."], "percent_of_stacks_with_a_gap": 100.0, "channel_gap_ev": 3.137, "values": {"electron_barrier_ev": -0.779, "hole_barrier_ev": 2.769, "insulator_gap_ev": 5.128, "density_g_cm3": 4.685, "optical_permittivity": 3.257}, "standard_errors_of_sampling": {"electron_barrier_ev": 0.123, "hole_barrier_ev": 0.112, "insulator_gap_ev": 0.095, "density_g_cm3": 0.068, "optical_permittivity": 0.047}, "partly_crystallised_but_counted_with_the_rest": {"stacks": "0 of 10", "cells_of_the_glass": "0 of 6"}, "definitions": "The barrier for holes is the channel's valence edge less the insulator's, and that for electrons is the insulator's conduction edge less the channel's. By our own rule, the glass's valence edge passes over one filled level for every 20 anions, which in oxides usually puts it 0.2 to 0.7 eV under the highest, and with nitrogen can put it further. Its conduction edge passes over up to as many empty levels that are spread over fewer than ten atoms.", "run_times": ["r²SCAN and HSE06 on the channel's crystal in our DFT code (8 atoms): 8 s on 16 vCPUs (Intel Xeon).", "melt, quench and vibrations of the glass with PET-MAD, 6 runs (125 atoms): 2,130 to 3,550 s each on 4 vCPUs (AMD EPYC).", "r²SCAN relaxation of the glass in our DFT code, 6 runs (125 atoms): 171 to 814 s each on 16 vCPUs (AMD EPYC, Intel Xeon).", "levels of the glass in our DFT code, once with HSE06 and twice with dielectric-dependent PBE0, 6 runs (125 atoms): 427 to 790 s each on 16 vCPUs (AMD EPYC, Intel Xeon).", "melt and quench of the insulator on the channel with PET-MAD, 10 runs (300 atoms): 989 to 1,889 s each on 16 vCPUs (AMD EPYC).", "r²SCAN relaxation of the stack in our DFT code, 10 runs (396 atoms): 195 to 596 s each on 16 vCPUs (AMD EPYC, Intel Xeon)."]}